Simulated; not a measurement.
{"formula": "ZnNiScO4", "space_group": "C2/c", "property": "magnetic ground state among collinear orders", "method": {"name": "r²SCAN+U (U = 2.4 eV on Ni)", "program": "dft", "known_error": "On oxides and halides with a U in our tests, it told rightly whether a magnet has a net moment or is an antiferromagnet in 158 of 184, missed measured ordered moments by 0.3 μB on average, and gave an order to 10 of 11 that really have none. Its competing phases and elements may have used one too. Put on one zero, their energies agreed within 0.13 meV per atom in nine of ten, but about one magnetic run in fifty ended in another state."}, "notes": ["The moments are spins alone, and a site's is that within a sphere whose radius is about 0.4 of its atom's shortest bond.", "A label such as O2 counts that element's sites, in the structure's order.", "In our tests on oxides, the gap in r²SCAN with a U missed measured ones by 0.5 eV on average, and was about as often too wide as too narrow.", "With a U, an order of the d orbitals can distort a crystal far more than it really does."], "caution": "Some of these results are doubtful; see the notes after them.", "values": {"magnetic_order": "antiferromagnetic", "kind_of_order_is_decided_in_this_method": false, "net_moment_μB_per_formula_unit": 0.0, "site_moments_μB": {"Ni": [1.04, -1.04], "O2": [0.11, -0.11], "O1": [0.04, -0.04]}, "list_of_orders_from_another_structure_or_filling": [{"order": "parallel spins", "energy_meV_per_magnetic_atom": 0}, {"order": "the ground state's order (spins opposed in all of the Ni–Ni pairs at 3.02 Å, all at 5.11 Å and none at 6.16 Å)", "energy_meV_per_magnetic_atom": 6.6}, {"order": "spins opposed in half of the Ni–Ni pairs at 3.02 Å, half at 5.11 Å and all at 6.16 Å", "energy_meV_per_magnetic_atom": 7.4}, {"order": "spins opposed in half of the Ni–Ni pairs at 3.02 Å, 1/4 at 5.11 Å and half at 6.16 Å", "energy_meV_per_magnetic_atom": 9.6}]}, "structure": {"cell": {"a": 8.385, "b": 8.226, "c": 6.03, "beta": 133.01}, "sites": [["Zn", "4e", 0, 0.3657, 0.25], ["Ni", "4a", 0, 0, 0], ["Sc", "4c", 0.25, 0.25, 0], ["O", "8f", 0.0088, 0.2316, 0.5258], ["O", "8f", 0.2268, 0.0018, 0.4919]], "relaxed_in": "r²SCAN+U (U = 2.4 eV on Ni)", "starting_structure": "a calculated one from the Alexandria database"}, "ground_state": {"method": "r²SCAN+U", "program": "dft", "energy_above_hull_meV_per_atom": 55}, "notes_on_the_results": {"notes": ["By their coarse meshes of k-points, the list's energies can be several meV off.", "The runs in the list of orders had another structure, spin state or filling of the orbitals than the ground state, so their energies don't measure the coupling of its spins.", "The crystal's relaxation began in space group Imma with 14 atoms in the primitive cell, and didn't keep that symmetry.", "The magnetic order is undecided, since the lowest states are too close to rank with confidence. One of them has a net moment of 1.0 μB per formula unit, and the values are for another. Spins are opposed in all of the Ni–Ni pairs at 3.02 Å. The spins form alternating (1 1 −1) layers, 2.4 Å apart.", "This is the lowest state found from 12 collinear starts. The list's distances and energies, per Ni, are from rougher runs with fewer k-points, on the structure to which parallel spins first relaxed. With the two compared states relaxed and with the full k-points, this state lies 0.3 meV per Ni below parallel spins. The gap depends on the order: in r²SCAN+U and on the same k-points, another state, with a net moment of 1.0 μB per formula unit, has a gap that is 0.20 eV narrower. The list leaves out further states, from +10.4 up. In the list, the states at 0 and +6.6 are metals.", "Parallel spins gain 50 meV per Ni by a distortion that changes the crystal's symmetry, to which an opposed order led, and the comparison allows for that.", "The electrons with a U may settle in several states, and this is the lowest that a search found in this cell. The orbitals with a U have less symmetry than the starting structure, and the atoms were free to follow."]}}